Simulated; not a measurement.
{"material": "amorphous Hf₇₄Zr₂₁Ti₅ oxide", "family": "amorphous high-κ oxides", "design": {"base": "Hf", "second": "Zr", "second_percent": 21, "third": "Ti", "third_percent": 5, "fourth": null, "fourth_percent": 0, "nitrogen": 0}, "nominal_atomic_percent": {"Hf": 24.67, "O": 66.67, "Ti": 1.67, "Zr": 7.0}, "method": "The learned potential PET-MAD-S 1.6 cooled 6 melts of about 100 atoms (starting temperature 4100 to 4500 K) at 91 to 99 K/ps, with its pressure corrected to DFT's, to 45% of their starting temperature, and then to 300 K in a few ps. r²SCAN+rVV10 then relaxed each glass's atoms and volume at 0 K. Springs kept the hot anions from pairing. So fast a quench leaves more disorder than a real glass has, and the composition may really crystallise or unmix. VASP then calculated the cells in r²SCAN+rVV10 at one k-point, without spin. A cell counts as relaxed if no force is over 0.15 eV/Å. A learned potential proposes how the ions follow a strain or a field, and directions in which it slides are pinned. That can leave one cell's modulus a fifth too high. The moduli are Voigt's averages, an upper bound. Neighbours are counted within 1.32 times the cation's usual distance to its three nearest anions, and their means are over the cations. The mean bond length averages each kind of bond's median. The formation energy is from the elements' crystals and molecules, whose runs had their own cutoff and k-meshes, with no correction. The electrons' responses are plain r²SCAN's. The spectrum is of independent electrons on a finer mesh, with the empty bands raised by HSE06's shift. Tauc's line is fitted where α is 30,000 to 200,000 per cm, and no gap is given where it ends well below the cells' lowest transitions. The index is at 633 nm, from ε∞ in a finite field, with that spectrum's dispersion.", "check_against_measurements": {"summary": "Against measurements on dense films and bulk glasses of oxides and oxynitrides, this method's mean error, and its root-mean-square error in a change, were: density 1% low and 5% (45 cases); Young's modulus 18% low and 21% (29 cases); index 1% high and 3% (34 cases); dielectric constant κ 3% low and 37% (76 cases); Tauc gap 13% low and 23% (31 cases, and 1 with no value). Over amorphous materials of all sorts, they were 1% high and 2% for 50 bond lengths, and 1% high and 13% for 53 coordination numbers. No formation energy or thermal conductivity was compared.", "properties": {"density": {"bar": "met", "least_change_taken_as_resolved": "12%"}, "Young's modulus": {"bar": "missed, with an error in a change of 21% (23% among films), against a bar of 11% and 64% for predicting no change", "least_change_taken_as_resolved": "26%"}, "refractive index": {"bar": "missed, with an error in a change of 4.1% among films, against a bar of 3.5% and 19% for predicting no change", "least_change_taken_as_resolved": "7%"}, "dielectric constant κ": {"bar": "missed, with an error in a change of 37% (45% among films), against a bar of 15% and 90% for predicting no change", "least_change_taken_as_resolved": "57%"}, "Tauc gap": {"bar": "missed, with an error in a change of 23%, against a bar of 9% and 39% for predicting no change", "least_change_taken_as_resolved": "26%"}, "mean bond length": {"bar": "missed, with an error in a change of 2.7% among films, against a bar of 2% and 22% for predicting no change", "least_change_taken_as_resolved": "4%"}, "mean coordination number": {"bar": "missed, with an error in a change of 13% (15% among films), against a bar of 10% and 69% for predicting no change", "least_change_taken_as_resolved": "17%"}}}, "density_g_per_cm3": {"mean": 8.473, "standard_error": 0.072, "cells": 6}, "youngs_modulus_gpa": {"mean": 150.167, "standard_error": 4.814, "cells": 6}, "refractive_index": {"mean": 2.138, "standard_error": 0.018, "cells": 4}, "static_dielectric_constant": {"mean": 20.451, "standard_error": 1.259, "cells": 4}, "tauc_gap_ev": {"mean": 4.592, "standard_error": 0.137, "cells": 4}, "mean_coordination": {"mean": 6.465, "standard_error": 0.059, "cells": 6}, "mean_bond_length_angstrom": {"mean": 2.106, "standard_error": 0.003, "cells": 6}, "formation_energy_ev_per_atom": {"mean": -3.701, "standard_error": 0.005, "cells": 6}, "reuss_lower_bound_on_youngs_modulus_gpa": 133.757, "neighbours": {"Hf": {"O": {"number": 6.453, "median_distance_angstrom": 2.107}}, "O": {"Hf": {"number": 2.388, "median_distance_angstrom": 2.107}, "Ti": {"number": 0.142, "median_distance_angstrom": 1.933}, "Zr": {"number": 0.702, "median_distance_angstrom": 2.136}}, "Ti": {"O": {"number": 5.7, "median_distance_angstrom": 1.933}}, "Zr": {"O": {"number": 6.69, "median_distance_angstrom": 2.136}}}, "spectrum": {"note": "Near and below the gap it includes the defect states that so fast a quench leaves.", "photon_energy_ev": [3.6, 4.1, 4.6, 5.1, 5.6, 6.1, 6.6, 7.1, 7.6], "epsilon_2": [0.0, 0.0, 0.023, 0.182, 0.61, 1.104, 2.033, 3.402, 4.756]}, "notes_on_the_results": {"remarks": ["HSE06's highest filled and lowest empty levels at Γ, which may be a defect's, lie 4.16, 4.62, 4.71, 4.90 eV apart in the cells. It puts the six levels on each side of the gap 1.23 eV further apart, on average, than r²SCAN does.", "Tauc's line is fitted to the cells' mean r²SCAN spectrum of independent electrons, raised by that much, where α is 30,000 to 200,000 cm⁻¹. α first reaches 10,000 cm⁻¹ at 4.95 eV and 100,000 cm⁻¹ at 5.90 eV.", "The cells' own indices are 2.180, 2.105, 2.157, 2.110, and those cells' mean density is 8.431 g/cm³."]}, "run_times": ["melt and quench on the learned potential PET-MAD-S 1.6 (with VASP's single points, to correct its pressure), 6 runs (99 to 102 atoms): 6,811 to 9,753 s each on 4 vCPUs (AMD EPYC).", "r²SCAN+rVV10 relaxation in VASP, 6 runs (99 to 102 atoms): 404 to 7,920 s each on 16 vCPUs (AMD EPYC, Intel Xeon).", "r²SCAN response to a field in VASP, 4 runs (99 to 102 atoms): 904 to 2,538 s each on 16 vCPUs (AMD EPYC, Intel Xeon).", "r²SCAN+rVV10 force constants in VASP, 4 runs (99 to 102 atoms): 666 to 2,631 s each on 16 vCPUs (AMD EPYC).", "r²SCAN+rVV10 elastic constants in VASP, 6 runs (99 to 102 atoms): 1,065 to 1,536 s each on 16 vCPUs (AMD EPYC, Intel Xeon).", "HSE06 levels in VASP, 4 runs (99 to 102 atoms): 243 to 354 s each on 16 vCPUs (AMD EPYC, Intel Xeon).", "r²SCAN optical spectrum in VASP, 4 runs (99 to 102 atoms): 1,089 to 1,231 s each on 16 vCPUs (AMD EPYC)."]}